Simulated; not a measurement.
{"series": "CF3CCHC(CF2)O* → CF2CCHC(CF2)O* + F*, on the clean faces of conductors", "what_changes": "the face", "about": "These values are gathered from the members' own records, and the series may have further members that aren't given here. A pair of members is compared in the methods that have both. The methods disagree on it if two put it in opposite orders, each by more than any stated margin, and it's otherwise too close to tell if one is within that margin. Signs are counted likewise. A percentage is null where the mean size is within the margin. Agreement between methods doesn't show that they're right.", "quantities": [{"quantity": "the reaction's energy, in eV", "methods_and_checks": ["Plane-wave PAW DFT. rev-vdW-DF2 made the structures and vibrations, from starts that learned potentials proposed, and r²SCAN+rVV10, optB88-vdW and RPBE are single points on those structures. optB88-vdW is close kin to rev-vdW-DF2, so their agreement shows little, and RPBE has no dispersion, so it binds large fragments too weakly. A star marks what is adsorbed. Each fragment is alone in its cell on a clean face, where a film that grows is crowded and rough. Energies are electronic, with no zero-point energy unless they say so. Against 9 binding energies of H, O and small molecules on Ru, Rh and Ir, derived from measurements, the mean absolute error was 0.33 eV (29% of the mean size) in rev-vdW-DF2, 0.49 (43%) in r²SCAN+rVV10, 0.33 (29%) in optB88-vdW and 0.29 (25%) in RPBE. In rev-vdW-DF2, all of them were too strong. RPBE's error is mostly that of NH₃ and two alkanes, which it binds too weakly or not at all. In rev-vdW-DF2, 7 differences between them of over 0.2 eV (0.61 on average) were 25% off, and 100% had the right sign. So rev-vdW-DF2 missed our pass mark (0.2 eV and 25%, with differences under 50% off and 85% right in sign). Trends between faces are barely tested. No measured case had a halogen, a precursor or a large ligand, or was on Mo or a compound."], "members": [{"member": "θ-CuAl₂(001)", "rev-vdW-DF2": -1.28, "r²SCAN+rVV10": -1.03, "optB88-vdW": -1.44, "RPBE": -1.37}, {"member": "θ-CuAl₂(101)", "rev-vdW-DF2": -1.23, "r²SCAN+rVV10": -1.23, "optB88-vdW": -1.29, "RPBE": -1.52}], "agreement": {"margin": 0.05, "all methods but RPBE": {"on_each_member's_sign": {"agree": 2, "disagree": 0}, "on_each_pair's_order": {"agree": 0, "disagree": 1}}, "all methods": {"on_each_member's_sign": {"agree": 2, "disagree": 0}, "on_each_pair's_order": {"agree": 0, "disagree": 1}}, "r²SCAN+rVV10 against rev-vdW-DF2": {"on_each_member's_sign": {"agree": 2, "disagree": 0}, "on_each_pair's_order": {"agree": 0, "disagree": 0, "too_close_to_tell": 1}, "mean_difference": 0.125, "mean_absolute_difference_as_percent_of_the_mean_size": 10.0, "mean_absolute_difference_in_changes_between_members_as_percent_of_their_mean_size": 500.0}, "optB88-vdW against rev-vdW-DF2": {"on_each_member's_sign": {"agree": 2, "disagree": 0}, "on_each_pair's_order": {"agree": 0, "disagree": 0, "too_close_to_tell": 1}, "mean_difference": -0.11, "mean_absolute_difference_as_percent_of_the_mean_size": 8.8, "mean_absolute_difference_in_changes_between_members_as_percent_of_their_mean_size": 200.0}, "RPBE against rev-vdW-DF2": {"on_each_member's_sign": {"agree": 2, "disagree": 0}, "on_each_pair's_order": {"agree": 0, "disagree": 0, "too_close_to_tell": 1}, "mean_difference": -0.19, "mean_absolute_difference_as_percent_of_the_mean_size": 15.1, "mean_absolute_difference_in_changes_between_members_as_percent_of_their_mean_size": 400.0}}}, {"quantity": "the barrier, as the rise from the reactants to the highest of them, the top and the products, in eV", "methods_and_checks": ["Plane-wave PAW DFT. rev-vdW-DF2 made the structures and vibrations, from starts that learned potentials proposed, and r²SCAN+rVV10, optB88-vdW and RPBE are single points on those structures. optB88-vdW is close kin to rev-vdW-DF2, so their agreement shows little, and RPBE has no dispersion, so it binds large fragments too weakly. A star marks what is adsorbed. Each fragment is alone in its cell on a clean face, where a film that grows is crowded and rough. Energies are electronic, with no zero-point energy unless they say so. Against 15 barriers of small molecules on Ru, Rh, Ir and NiAl, derived from measurements (three are those of functionals that match molecular beams, one of them RPBE), the mean absolute error was 0.41 eV (46% of the mean size) in rev-vdW-DF2, 0.50 (55%) in r²SCAN+rVV10, 0.35 (39%) in optB88-vdW and 0.16 (18%) in RPBE. On average rev-vdW-DF2 put the 7 from the gas 0.56 eV (77%) too low, the 5 splittings on the surface 0.29 eV (31%) too low and the 3 recombinations 0.28 eV (22%) too high. In rev-vdW-DF2, 29 differences between them of over 0.2 eV (0.87 on average) were 58% off, and 86% had the right sign. So rev-vdW-DF2 missed our pass mark (0.2 eV and 25%, with differences under 50% off and 85% right in sign). RPBE met it. Trends between faces are barely tested. No measured case had a halogen, a precursor or a large ligand, or was on Mo or a silicide."], "members": [{"member": "θ-CuAl₂(001)", "note": "The top moves an atom of the slab by 0.83 Å, so it doesn't simply lie on the face as that was cut.", "rev-vdW-DF2": 0.3, "r²SCAN+rVV10": 0.32, "optB88-vdW": 0.28, "RPBE": 0.33}, {"member": "θ-CuAl₂(101)", "rev-vdW-DF2": 0.23, "r²SCAN+rVV10": 0.2, "optB88-vdW": 0.22, "RPBE": 0.29}], "agreement": {"margin": 0.05, "all methods but RPBE": {"on_each_member's_sign": {"agree": 2, "disagree": 0}, "on_each_pair's_order": {"agree": 1, "disagree": 0}}, "all methods": {"on_each_member's_sign": {"agree": 2, "disagree": 0}, "on_each_pair's_order": {"agree": 0, "disagree": 0, "too_close_to_tell": 1}}, "r²SCAN+rVV10 against rev-vdW-DF2": {"on_each_member's_sign": {"agree": 2, "disagree": 0}, "on_each_pair's_order": {"agree": 1, "disagree": 0}, "mean_difference": -0.005, "mean_absolute_difference_as_percent_of_the_mean_size": 9.4, "mean_absolute_difference_in_changes_between_members_as_percent_of_their_mean_size": 71.4}, "optB88-vdW against rev-vdW-DF2": {"on_each_member's_sign": {"agree": 2, "disagree": 0}, "on_each_pair's_order": {"agree": 1, "disagree": 0}, "mean_difference": -0.015, "mean_absolute_difference_as_percent_of_the_mean_size": 5.7, "mean_absolute_difference_in_changes_between_members_as_percent_of_their_mean_size": 14.3}, "RPBE against rev-vdW-DF2": {"on_each_member's_sign": {"agree": 2, "disagree": 0}, "on_each_pair's_order": {"agree": 0, "disagree": 0, "too_close_to_tell": 1}, "mean_difference": 0.045, "mean_absolute_difference_as_percent_of_the_mean_size": 17.0, "mean_absolute_difference_in_changes_between_members_as_percent_of_their_mean_size": 42.9}}}]}